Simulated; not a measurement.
{"formula": "Cu2CdSiS4", "space_group": "Pmn2_1", "property": "Pockels effect", "method": {"name": "r²SCAN perturbation theory for χ⁽²⁾, the Raman tensors, the Born charges and the vibrations at Γ, in a clamped cell at 0 K and at low optical frequency", "program": "The DFT code, with our own scripts for combining those by Veithen, Gonze and Ghosez's formula", "known_error": "In our tests on three crystals whose gaps in r²SCAN are under 1.5 eV, CdSe's r was 0.9 times the measured one, GaAs's 1.4 times, and CuCl's had the wrong sign."}, "notes": ["r is in Voigt's notation, with x, y and z along a, b and c. Symmetry gives the entries that aren't listed, and all change sign in the inverted crystal.", "Each largest value is over all polarisations of the light and directions of the field. The field's sense, which isn't given, is the one that makes r positive, and its parts' signs follow that.", "A field E changes the refractive index n by −n³rE/2.", "Where copper's 3d shell is filled, it lies too high in r²SCAN, which tends to make the gap far too narrow, so the electrons' response may be several times too large.", "The remaining notes are on the crystal's structure and ground state.", "r²SCAN puts Cu's and Ag's filled d levels too high, so such a compound's gap is typically 0.6 to 1.1 eV too narrow, and can close."], "values": {"largest_r_pm_per_V": 1.44, "largest_n3r_pm_per_V": 26.5, "largest_n3r_over_the_permittivity_along_the_field_pm_per_V": 2.81, "of_the_largest_r": {"light_polarised": "along c", "field": "along c", "electrons_part_pm_per_V": 0.55, "ions_part_pm_per_V": 0.89, "clamped_permittivity_along_the_field": 9.43, "vibrations_that_give_most": [{"frequency_cm-1": 298, "part_pm_per_V": 0.52, "kinetic_energy": "83% on S"}, {"frequency_cm-1": 247, "part_pm_per_V": 0.28, "kinetic_energy": "87% on S"}, {"frequency_cm-1": 183, "part_pm_per_V": 0.22, "kinetic_energy": "48% on S, 29% on Cu and 22% on Si"}]}, "r_pm_per_V": {"r33": -1.44, "r51": 0.7, "r23": 0.62, "r42": 0.49, "r13": 0.31}, "electrons_parts_pm_per_V": {"r33": -0.55, "r51": 0.01, "r23": -0.06, "r42": -0.05, "r13": 0.01}, "ions_parts_pm_per_V": {"r33": -0.89, "r51": 0.69, "r23": 0.67, "r42": 0.54, "r13": 0.3}, "refractive_indices_for_light_polarised": {"along a": 2.569, "along b": 2.579, "along c": 2.638}}, "structure": {"cell": {"a": 7.61, "b": 6.439, "c": 6.241}, "sites": [["Cu", "4b", 0.2485, 0.1752, 0], ["Cd", "2a", 0, 0.3469, 0.4969], ["Si", "2a", 0, 0.6809, 0.9934], ["S", "2a", 0, 0.3589, 0.9041], ["S", "2a", 0, 0.7086, 0.3359], ["S", "4b", 0.2238, 0.8405, 0.8653]], "relaxed_in": "r²SCAN", "starting_structure": "a calculated one from the Materials Project"}, "ground_state": {"method": "r²SCAN", "program": "dft", "energy_above_hull_meV_per_atom": 0, "magnetic_order": "none"}, "notes_on_the_results": {"notes": ["The electrons' response keeps r²SCAN's own gap, which is about 1.4 eV on its k-mesh, though a mesh can miss the band edges. The cell is clamped, as above its acoustic resonances, so the part that a piezoelectric strain adds is left out.", "The product n³r is largest for about the same light and field as r.", "The ratio of n³r to the clamped permittivity along the field is largest for about the same light and field as r."]}, "run_times": {"this_property": ["r²SCAN DFPT Raman tensors and χ⁽²⁾ with their ground state (16 atoms, 48 k-points, 640-point k-mesh for the field's response in a reduced basis): 35 min on 16 vCPUs (AMD EPYC).", "r²SCAN DFPT Γ-point phonons, permittivity and Born charges with their ground state (16 atoms, 72 k-points, 576-point k-mesh for the field's response in a reduced basis): 9.7 min on 16 vCPUs (AMD EPYC).", "Together these used 12 vCPU-hours."]}}